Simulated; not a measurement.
{"formula": "Sr5As2OS", "space_group": "P4/mmm", "property": "surface energy and band edges", "of": {"face": "(1 0 1)", "terminations": ["Sr, with As at 0.21 Å beneath it as cut", "Sr2O, with Sr at 1.08 Å beneath it as cut"]}, "method": {"name": "r²SCAN+rVV10 on a slab, with HSE06 for the band edges that are marked so", "program": "dft", "known_error": "We haven't tested such a face's values against measurement."}, "notes": ["The surface stress is rough: in our test on one face of a metal, it went from 0.8 to 1.9 N/m with the mesh and the thickness.", "The cut breaks 12.2 Sr–As (3.29 to 3.38 Å), 3.5 Sr–O (2.37 to 2.77 Å) and 3.5 Sr–S (3.35 Å) bonds per nm², for the two new faces together.", "The slab's two sides differ, so its energy and stress are their means, and any pair of numbers is in the order of the terminations.", "The slab is bare and stoichiometric. A learned potential (PET-OMat) chose its cut and starting positions, from which r²SCAN+rVV10 relaxed it, with its middle held. A reconstruction may have been missed.", "The remaining notes are on the crystal's structure and ground state.", "The gap in r²SCAN+rVV10 is typically 20 to 30% too narrow, by our tests."], "caution": "Some of these results are doubtful; see the notes after them.", "values": {"mean_surface_energy_J_per_m2": 0.9, "ionisation_energy_eV": null, "electron_affinity_eV": null, "mean_tensile_surface_stress_averaged_over_directions_N_per_m": 0.1, "outer_atoms_move_out_from_slab_middle_A": [{"Sr": -0.61}, {"Sr": {"least": -0.8, "greatest": 0.37}, "O": -0.01}]}, "structure": {"cell": {"a": 4.734, "c": 11.2}, "sites": [["Sr", "1a", 0, 0, 0], ["Sr", "2e", 0, 0.5, 0.5], ["Sr", "2h", 0.5, 0.5, 0.2523], ["As", "2g", 0, 0, 0.2956], ["O", "1d", 0.5, 0.5, 0.5], ["S", "1c", 0.5, 0.5, 0]], "relaxed_in": "r²SCAN+rVV10", "starting_structure": "a calculated one from the Alexandria database", "slab": {"atoms": 45, "thickness_A": 21.8, "surface_cell": {"a": 4.73, "b": 12.16, "gamma": 90.0}}}, "ground_state": {"method": "r²SCAN+rVV10", "program": "dft", "energy_above_hull_meV_per_atom": 66, "magnetic_order": "none"}, "notes_on_the_results": {"notes": ["Once relaxed, the slab seems to have an electric field inside, which tilts its levels from one face to the other. So its levels are unreliable, and aren't given as values.", "Relaxing moves S atoms by up to 1.2 Å, so the values are of a face that has rearranged, and may no longer end as it was cut.", "The slab has no gap, because its faces have states of their own or charge passes between them. Moments or a larger reconstruction could open a gap and lower the energy.", "Another cut of this face gives 0.85 J/m², as the mean of its two sides.", "Another cut of this face gives 0.94 J/m²."]}, "run_times": {"this_property": ["The learned potential PET-OMat, first guess at the structure, which DFT may not use (9 atoms): 8 s on 4 vCPUs (AMD EPYC).", "The learned potential PET-OMat, screening and relaxations of candidate slabs, 4 runs (at most 128 atoms): from 33 s (1 face) to 6.8 min (12 faces) on 16 vCPUs, summing to 9.5 min.", "r²SCAN+rVV10 relaxation in a fixed cell, 11 runs (cell with vacuum): from 16 s (18 atoms, 16 k-points, 6 steps) to 7.3 min (90 atoms, 16 k-points, 7 steps) on 16 vCPUs, summing to 25 min.", "r²SCAN+rVV10 relaxation in a fixed cell (9 atoms, 16 k-points, cell with vacuum, 5 steps): 19 s on 4 vCPUs (AMD EPYC).", "r²SCAN+rVV10 single point, 21 runs: from 9 s (18 atoms, 72 k-points) to 6.8 min (90 atoms, 36 k-points, cell with vacuum) on 16 vCPUs, summing to 31 min.", "r²SCAN+rVV10 single point, 10 runs: from 6 s (9 atoms, 9 k-points, cell with vacuum) to 39 s (36 atoms, 4 k-points, cell with vacuum) on 4 vCPUs, summing to 2.5 min.", "r²SCAN+rVV10 single point with band energies, 3 runs (cell with vacuum): from 16 s (18 atoms, 25 k-points, bands at 17 k-points) to 3.3 min (90 atoms, 9 k-points, bands at 12 k-points) on 16 vCPUs (AMD EPYC), summing to 4.9 min.", "r²SCAN+rVV10 single point with band energies, 2 runs (9 atoms, bands at 1 k-point): 6 s (36 k-points) and 12 s (64 k-points) on 4 vCPUs (AMD EPYC).", "HSE06 single point with band energies (9 atoms, 64 k-points, bands at 1 k-point): 15 s on 16 vCPUs (AMD EPYC).", "HSE06 single point, 5 runs (cell with vacuum): from 13 s (9 atoms, 9 k-points) to 6.3 min (54 atoms, 5 k-points) on 16 vCPUs (AMD EPYC), summing to 12 min.", "Together these used 22 vCPU-hours.", "These runs were for 6 cuts of its faces together."]}}